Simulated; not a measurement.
{"formula": "MnNp2Cl8", "space_group": "C2/m", "property": "effective masses", "method": {"name": "r²SCAN+U+rVV10 without spin–orbit coupling or phonons, as the bare bands' conductivity masses, averaged over each edge's carriers at 300 K", "program": "The DFT code and BoltzTraP2 26.3.1"}, "notes": ["A carrier's mass is the harmonic mean over directions.", "The distance to the next band is the least at one k-point, among the states within 0.1 eV of the edge.", "The moments are held in their order, which a real crystal may have lost at 300 K. Another order, even of nearly the same energy, can halve or double a heavy mass.", "Values are capped at 50 mₑ. A heavier mass is only rough, and the interpolation's noise can make it far too light.", "These masses can depend strongly on the U, and with the same U two codes differed by a quarter in one of our tests. Real carriers in such a crystal may hop as small polarons, which are left out.", "In reality an actinide's 5f bands are much changed by spin–orbit coupling and by correlation, which are left out, so the figures for any edge that is made of them are only a rough guide.", "The remaining notes are on the crystal's structure and ground state.", "A partly filled 5f shell has several states in r²SCAN, and a calculation can end in one that is up to 0.1 eV per atom above the lowest, with another gap and another ranking of the magnetic orders.", "The ground state's moments on neptunium are the spins alone, without the orbital moments that spin–orbit coupling brings. The real moments on neptunium, and their order, may be quite different, or they may vanish.", "r²SCAN puts the filled 5f levels of neptunium too high and the empty ones too low, so the real gap may be much wider than r²SCAN's, as it was by 1.5 to 2 eV in our tests of three dioxides.", "With spin–orbit coupling a gap in r²SCAN+U+rVV10 is usually too narrow, so it needn't be nearer the real one than the gap without.", "r²SCAN+U+rVV10 can choose the wrong magnetic order, or give one to a crystal that really has none."], "caution": "Some of these results are doubtful; see the notes after them.", "structure": {"cell": {"a": 19.769, "b": 3.931, "c": 7.253, "beta": 94.21}, "sites": [["Mn", "2a", 0, 0, 0], ["Np", "4i", 0.3442, 0, 0.6761], ["Cl", "4i", 0.104, 0, 0.5313], ["Cl", "4i", 0.1285, 0, 0.0301], ["Cl", "4i", 0.2611, 0, 0.312], ["Cl", "4i", 0.4899, 0, 0.7716]], "relaxed_in": "r²SCAN+U+rVV10 (U = 1.7 eV on Mn)", "starting_structure": "a calculated one from the Alexandria database"}, "values": {"electron_mass_mₑ": 36, "electron_masses_by_direction_mₑ": {"along b": 13, "at 17° from [101]": "over 50", "at 33° from [10−1]": "over 50"}, "electron_mass_within_layers_mₑ": 24, "electron_density_of_states_mass_mₑ": 23, "effective_density_of_conduction_states_at_300_K_per_cm3": 2.7e+21, "distance_to_the_next_conduction_band_of_its_spin_eV": 0.0, "hole_mass_mₑ": 8.3, "hole_masses_by_direction_mₑ": {"along b": 2.8, "at 16° from [101]": "over 50", "at 32° from c": "over 50"}, "hole_mass_within_layers_mₑ": 5.5, "hole_density_of_states_mass_mₑ": 13, "effective_density_of_valence_states_at_300_K_per_cm3": 1.1e+21, "distance_to_the_next_valence_band_of_its_spin_eV": 0.0}, "ground_state": {"method": "r²SCAN+U+rVV10", "program": "dft", "energy_above_hull_meV_per_atom": 48, "magnetic_order": "antiferromagnetic", "kind_of_order_is_decided_in_this_method": false}, "notes_on_the_results": {"notes": ["Electrons: 13.2 mₑ along b, 130 at 17° from [101] and 12000 at 33° from [10−1], with a harmonic mean of 35.8. Within the layers the mass runs from 13.2 mₑ along b to 130 at 17° from [101], with a harmonic mean of 23.9, or 20.9 with the heavier counted as 50. Their density-of-states mass, with all bands and valleys, is 22.6 mₑ. At the edge's own wavevector, the next band of its spin lies 0.05 eV higher. Among the states within 0.1 eV of the edge, that vertical distance falls to zero.", "Holes: 2.80 mₑ along b, 230 at 16° from [101] and 3500 at 32° from c, with a harmonic mean of 8.30. Within the layers the mass runs from 2.80 mₑ along b to 230 at 17° from [101], with a harmonic mean of 5.54, or 5.31 with the heavier counted as 50. Their density-of-states mass, with all bands and valleys, is 12.5 mₑ. At the edge's own wavevector, the next band of its spin lies 0.09 eV lower. Among the states within 0.1 eV of the edge, that vertical distance falls to zero.", "The gap of these bands, 1.79 eV, is well under HSE06's, 3.36, so their edges may be other states than the real ones, or have other shapes.", "The magnetic cell is twice as large as the crystal's primitive cell. That folds the bands, so the next band can be the same one, brought from another wavevector.", "The interpolation failed our checks on a uniform k-mesh of 135 points, so these masses are from one of 300, with any finer points near the band edges."], "on_the_method": {"known_error": "We have no test on magnets or on bands as narrow as its electrons' and holes', whose masses depend strongly on the functional and the U, and whose real carriers often hop as small polarons."}}, "run_times": {"this_property": ["r²SCAN+U+rVV10 single point with band energies, 16 runs (22 atoms, 80 k-points, spin-polarised): from 1.8 min (bands at 40 k-points) to 7.6 min (bands at 368 k-points) on 16 vCPUs, summing to 75 min.", "BoltzTraP2, band interpolation and Boltzmann transport (22 atoms, 28 bands, 337 irreducible k-points): 8 s on 4 vCPUs (Intel Xeon).", "BoltzTraP2, band interpolation and Boltzmann transport (22 atoms, 28 bands, 2,013 irreducible k-points): 1.9 min on 32 vCPUs (AMD EPYC).", "Together these used 21 vCPU-hours."]}}